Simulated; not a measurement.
{"formula": "C10H24CdCl2N4S2", "space_group": "P-1", "property": "spin–orbit splittings at the band edges", "method": {"name": "r²SCAN with spin–orbit coupling", "program": "dft", "known_error": "In our tests on 11 semiconductors with no atom heavier than tellurium, r²SCAN's split-off energies were typically 5% under the measured ones (in Carrier and Wei, arXiv:cond-mat/0403409), while its gaps are usually too narrow, and its spin splittings have had only one test against measurement (Sakano et al., arXiv:1205.3005)."}, "notes": ["The bands, and so the gap, were made self-consistent with spin–orbit coupling, with no atom moved.", "The crystal has an inversion, which with time reversal keeps every level twofold, so no band's spins are split.", "Coordinates of k are in the reciprocal axes of the conventional cell.", "The remaining notes are on the crystal's structure and ground state.", "The gap in r²SCAN+rVV10 is typically 20 to 30% too narrow, by our tests."], "values": {"r²SCAN_gap_without_the_coupling_eV": 4.25, "r²SCAN_gap_with_the_coupling_eV": 4.25, "valence_top_at": "zone-boundary point k = (0, 0.5, 0)", "conduction_bottom_at": "near k = (0.02, −0.04, 0.25)", "valence_spin_splitting_meV": 0, "valence_spin_splitting_coefficient_α_eV_Å": 0, "conduction_spin_splitting_meV": 0, "conduction_spin_splitting_coefficient_α_eV_Å": 0}, "structure": {"cell": {"a": 5.901, "b": 8.599, "c": 9.826, "alpha": 107.09, "beta": 105.01, "gamma": 101.02}, "sites": [["N", "2i", 0.3918, 0.6754, 0.1653], ["N", "2i", 0.3901, 0.0439, 0.1572], ["H", "2i", 0.1482, 0.5533, 0.3294], ["H", "2i", 0.1703, 0.1199, 0.6348], ["H", "2i", 0.1872, 0.7744, 0.3773], ["H", "2i", 0.253, 0.4455, 0.7252], ["H", "2i", 0.2403, 0.1131, 0.4686], ["H", "2i", 0.2831, 0.5526, 0.1001], ["H", "2i", 0.292, 0.4288, 0.55], ["H", "2i", 0.2874, 0.7561, 0.1518], ["H", "2i", 0.3495, 0.698, 0.509], ["H", "2i", 0.4037, 0.0311, 0.5962], ["H", "2i", 0.4663, 0.2997, 0.8763], ["H", "2i", 0.4759, 0.4283, 0.2789], ["Cd", "1a", 0, 0, 0], ["C", "2i", 0.2812, 0.679, 0.3893], ["C", "2i", 0.3186, 0.1313, 0.5877], ["C", "2i", 0.3875, 0.4471, 0.6671], ["C", "2i", 0.3999, 0.8919, 0.8137], ["C", "2i", 0.5059, 0.3054, 0.6705], ["S", "2i", 0.1078, 0.8014, 0.7656], ["Cl", "2i", 0.1496, 0.28, 0.9471]], "relaxed_in": "r²SCAN+rVV10", "starting_structure": "a measured one from the Crystallography Open Database"}, "ground_state": {"method": "r²SCAN+rVV10", "program": "dft", "energy_above_hull_meV_per_atom": 109, "magnetic_order": "none"}, "notes_on_the_results": {"notes": ["Without the coupling, neither edge is a threefold level that lies clear of the other bands, so no split-off energy is given.", "The remaining notes are on the crystal's structure and ground state.", "Its volume ends 5% smaller than in the measured structure from which it began. The calculation leaves out thermal and zero-point expansion."]}, "run_times": {"this_property": ["r²SCAN single point, 2 runs (43 atoms): 8 s (36 k-points) and 16 s (96 k-points) on 16 vCPUs (AMD EPYC).", "r²SCAN single point with band energies, 2 runs (43 atoms, 36 k-points): 12 s (bands at 30 k-points) and 21 s (bands at 116 k-points) on 16 vCPUs (AMD EPYC).", "r²SCAN+SOC single point with band energies (43 atoms, 36 k-points, with a search for the band edges over many further k-points): 27 s on 16 vCPUs (AMD EPYC).", "Together these used 22 vCPU-minutes."]}}